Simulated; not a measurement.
{"formula": "LaRuGeO", "space_group": "P4/nmm", "property": "plasma frequency and Fermi velocity", "method": {"name": "r²SCAN+rVV10", "program": "The DFT code and BoltzTraP2 26.3.1", "known_error": "In our tests on 28 metals, its plasma frequencies missed the measured ones by 13% in the median and were mostly too high, most of all in the magnets Fe and FeSn, at 1.7 and 2.6 times the measured."}, "notes": ["BoltzTraP2 interpolated the bands from 864 irreducible k-points. The sums over the Fermi surface are at 300 K, without spin–orbit coupling. The plasma frequency is Drude's, unscreened. All electrons are taken to have one mean free path λ, which isn't calculated. Correlations that make electrons heavier are left out."], "structure": {"origin_choice": 2, "cell": {"a": 4.241, "c": 8.158}, "sites": [["La", "2c", 0.25, 0.25, 0.3602], ["Ru", "2a", 0.75, 0.25, 0], ["Ge", "2c", 0.25, 0.25, 0.8652], ["O", "2b", 0.75, 0.25, 0.5]], "relaxed_in": "r²SCAN+rVV10", "starting_structure": "a calculated one from the Alexandria database"}, "values": {"plasma_frequency_eV": 2.94, "rms_fermi_velocity_1e5_m_per_s": 3.85, "resistivity_times_mean_free_path_1e-16_ohm_m2": 23.0, "lowest_plasma_frequency_eV": 0.52, "highest_plasma_frequency_eV": 3.58, "resistivity_times_mean_free_path_along_best_axis_1e-16_ohm_m2": 15.6, "resistivity_times_mean_free_path_along_worst_axis_1e-16_ohm_m2": 585}, "ground_state": {"method": "r²SCAN+rVV10", "program": "dft", "energy_above_hull_meV_per_atom": 59, "magnetic_order": "none"}, "notes_on_the_results": {"notes": ["The plasma frequency is 3.58 eV in the ab plane and 0.52 along c, with a root mean square of 2.94. On their own k-mesh, these sums have 0.41 states per eV and atom at the Fermi level.", "The resistivity times λ is 15.6 × 10⁻¹⁶ Ω m² in the ab plane and 585 along c, with a harmonic mean of 23.0."]}, "run_times": {"this_property": ["r²SCAN+rVV10 single point with band energies (8 atoms, 294 k-points, bands at 60 k-points): 16 s on 4 vCPUs (AMD EPYC).", "r²SCAN+rVV10 single point with band energies, 6 runs (8 atoms, 294 k-points): from 7 s (bands at 140 k-points) to 19 s (bands at 864 k-points) on 16 vCPUs (AMD EPYC), summing to 66 s.", "BoltzTraP2, band interpolation and Boltzmann transport, 4 runs (8 atoms, 6 bands): from 3 s (60 irreducible k-points) to 6 s (864 irreducible k-points) on 4 vCPUs (AMD EPYC), summing to 16 s.", "Together these used 20 vCPU-minutes."]}}